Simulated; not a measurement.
{"formula": "HgCd2Te2Se", "space_group": "Cmc2_1", "property": "surface energy and band edges", "of": {"face": "(0 1 0)", "termination": "HgTe2Se, with 2 Cd at 0.11 Å beneath it as cut"}, "method": {"name": "r²SCAN+rVV10 on a slab, with HSE06 for the band edges that are marked so", "program": "dft", "known_error": "In our tests on ten faces, ionisation energies were on average 0.4 eV off in HSE06 and 0.8 in r²SCAN, and up to 1.1 and 1.7 too low (MgO), and seven faces' affinities 0.3 and 0.4 eV off on average, and up to 0.9 and 1.2; the surface energy is untested."}, "notes": ["The cut breaks 4.0 Cd–Te (2.82 Å) and 2.0 Hg–Se (2.70 Å) bonds per nm², for the two new faces together.", "The slab is bare and stoichiometric. A learned potential (PET-OMat) chose its cut and starting positions, from which r²SCAN+rVV10 relaxed it, with its middle held. A reconstruction may have been missed.", "The remaining notes are on the crystal's structure and ground state.", "Without spin–orbit coupling, a narrow gap in r²SCAN+rVV10 of a compound of Sb, Te, Hg or Tl can be too wide as well as too narrow.", "With spin–orbit coupling a gap in r²SCAN+rVV10 is usually too narrow, so it needn't be nearer the real one than the gap without."], "structure": {"cell": {"a": 13.528, "b": 7.801, "c": 7.404}, "sites": [["Hg", "4a", 0, 0.1631, 0], ["Cd", "8b", 0.158, 0.3232, 0.4751], ["Te", "8b", 0.1656, 0.3336, 0.8561], ["Se", "4a", 0, 0.1575, 0.361]], "relaxed_in": "r²SCAN+rVV10", "starting_structure": "a calculated one from the Alexandria database", "slab": {"atoms": 60, "thickness_A": 19.5, "surface_cell": {"a": 7.4, "b": 13.53, "gamma": 90.0}}}, "values": {"surface_energy_J_per_m2": 0.3, "ionisation_energy_eV": 5.52, "electron_affinity_eV": 4.93, "ionisation_energy_hse06_eV": 5.75, "electron_affinity_hse06_eV": 4.74, "gap_at_face_eV": 0.59, "tensile_surface_stress_averaged_over_directions_N_per_m": 0.3, "outer_atoms_move_out_from_slab_middle_A": {"Te": 0.28, "Hg": -0.66, "Se": 0.12}}, "ground_state": {"method": "r²SCAN+rVV10", "program": "dft", "energy_above_hull_meV_per_atom": 35, "magnetic_order": "none"}, "notes_on_the_results": {"notes": ["The values leave out spin–orbit coupling, which takes the crystal's gap from 0.59 to 0.40 eV, and can move both band edges."]}, "run_times": {"this_property": ["The learned potential PET-OMat, first guess at the structure, which DFT may not use (12 atoms): 9 s on 4 vCPUs (AMD EPYC).", "The learned potential PET-OMat, screening and relaxations of candidate slabs, 3 runs (at most 128 atoms): from 51 s (1 face) to 4.1 min (12 faces) on 16 vCPUs (AMD EPYC), summing to 5.9 min.", "r²SCAN+rVV10 relaxation in a fixed cell, 8 runs (cell with vacuum): from 23 s (24 atoms, 9 k-points, 4 steps) to 86 s (60 atoms, 6 k-points, 7 steps) on 16 vCPUs, summing to 6.3 min.", "r²SCAN+rVV10 single point, 12 runs (cell with vacuum): from 16 s (24 atoms, 9 k-points) to 80 s (60 atoms, 12 k-points) on 16 vCPUs (AMD EPYC), summing to 7.3 min.", "r²SCAN+rVV10 single point, 4 runs: from 35 s (24 atoms, 9 k-points, cell with vacuum) to 71 s (12 atoms, 80 k-points) on 4 vCPUs, summing to 3.8 min.", "r²SCAN+rVV10 single point with band energies, 4 runs (cell with vacuum): from 77 s (36 atoms, 16 k-points, bands at 16 k-points) to 3.5 min (60 atoms, 12 k-points, bands at 14 k-points) on 16 vCPUs (AMD EPYC), summing to 7.5 min.", "r²SCAN+rVV10 single point with band energies, 2 runs (12 atoms, bands at 1 k-point): 30 s (36 k-points) and 42 s (60 k-points) on 4 vCPUs (Intel Xeon).", "HSE06 single point (12 atoms, 36 k-points): 22 s on 16 vCPUs (AMD EPYC).", "HSE06 single point, 4 runs (cell with vacuum): from 1.7 min (24 atoms, 9 k-points) to 5.3 min (36 atoms, 6 k-points) on 16 vCPUs (AMD EPYC), summing to 11 min.", "Together these used 11 vCPU-hours.", "These runs were for 4 cuts of its faces together."]}}